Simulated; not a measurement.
{"material": "amorphous Si₀.₆Zr₀.₄O₁.₂₂N₀.₅₂ on 4H-SiC", "family": "amorphous insulators on GaN and silicon carbide", "design": {"channel": "4H-SiC", "host": "Si", "guest": "Zr", "share": 0.4, "nitrogen": 0.3}, "what": "one periodic stack of amorphous Si₀.₆Zr₀.₄O₁.₂₂N₀.₅₂ and 4H-SiC(0001), with two interfaces", "formula": "Zr16C120H24N24O56Si144", "method": "Quenched from the melt with the learned potential PET-MAD, and partly relaxed in r²SCAN with the channel's inner planes held. The barriers use this stack's line-up, HSE06 edges for the channel, and dielectric-dependent PBE0 edges for the vibrating glass. The channel is two mirrored halves, whose backs are capped with hydrogen and face each other across a gap.", "check_against_measurements": {"summary": "Barriers for holes were compared with 18 photoemission values from three groups, mostly of simple oxides on GaN. A change of insulator within one group's values was 0.63 eV off, against 1.03 eV for predicting no change, but among the metal oxides alone it was hardly better than predicting no change. Barriers for electrons failed the same check (1.6 eV off, no better than no change), and oxynitrides, the interface's own dipole and the other properties are unchecked.", "properties": {"barrier for holes": {"bar": "missed, with an error in a change of 0.63 eV, where 0.5 was allowed and predicting no change gives 1.03", "least_change_taken_as_resolved": "0.65 eV"}}, "failed": {"barrier for electrons": "an error in a change of 1.63 eV, against a bar of 0.50 and 1.60 for predicting no change"}}, "caveats": ["The hybrid's gaps of these glasses can miss those of real films by about 2 eV either way. Silica's is 9.9 eV against a measured 8.9 (Afanas'ev and Stesmans, 2000), and MgO's barriers on GaN are 2.3 eV for holes and 0.1 for electrons, against a measured 1.2 and 2.8 (Supardan and colleagues, 2019)."], "caution": "Some of these results are doubtful; see the notes after them.", "against_photoemission": "This very pair wasn't compared. In the check's SiO₂ on 4H-SiC, the insulator's conduction edge over the channel's valence edge is 0.13 eV above one group's measured value, and the barrier for holes is 0.88 eV above one group's measured value. Nitrogen moves the valence edge, and this design may miss by another amount.", "quench_ps": 13.8, "barriers_ev": {"electrons": 0.804, "holes": 1.365}, "r2scan_gap_at_one_k_point_ev": 2.421, "largest_force_left_ev_angstrom": 0.102, "structure_from_learned_potential": {"lattice_angstrom": [[9.228, 5.328, 0.0], [-9.228, 5.328, 0.0], [0.0, 0.0, 45.869]], "sites_fractional": [["Si", 0.9987, 0.505, 0.5986], ["Si", 0.1701, 0.8318, 0.5979], ["Si", 0.0009, 0.9956, 0.5974], ["Si", 0.1625, 0.3275, 0.5986], ["Si", 0.3348, 0.6649, 0.5961], ["Si", 0.333, 0.1696, 0.5973], ["Si", 0.5038, 0.501, 0.5976], ["Si", 0.6635, 0.8329, 0.5967], ["Si", 0.5001, 0.9999, 0.5945], ["Si", 0.6685, 0.3358, 0.5965], ["Si", 0.8305, 0.6669, 0.5951], ["Si", 0.8292, 0.1671, 0.6001], ["C", 0.1666, 0.6648, 0.5836], ["C", 0.3323, 0.0009, 0.5839], ["C", 0.1648, 0.165, 0.583], ["C", 0.3325, 0.496, 0.5852], ["C", 0.499, 0.8328, 0.5821], ["C", 0.5018, 0.334, 0.5837], ["C", 0.6646, 0.6675, 0.5824], ["C", 0.8332, 0.0013, 0.5853], ["C", 0.6661, 0.1677, 0.5835], ["C", 0.833, 0.5006, 0.583], ["C", 0.0021, 0.8306, 0.5837], ["C", 0.9981, 0.3348, 0.5859], ["Si", 0.166, 0.6658, 0.5425], ["Si", 0.3324, 1.0, 0.5425], ["Si", 0.1661, 0.1664, 0.5425], ["Si", 0.3329, 0.4988, 0.543], ["Si", 0.4999, 0.8331, 0.5417], ["Si", 0.5004, 0.3335, 0.5425], ["Si", 0.666, 0.6668, 0.542], ["Si", 0.8336, 0.0009, 0.5433], ["Si", 0.6669, 0.167, 0.5423], ["Si", 0.8334, 0.4999, 0.5421], ["Si", 0.0009, 0.8332, 0.5425], ["Si", 0.9996, 0.3335, 0.5436], ["C", 0.1667, 0.5, 0.529], ["C", 0.3333, 0.8333, 0.529], ["C", 0.1667, 1.0, 0.529], ["C", 0.3333, 0.3333, 0.529], ["C", 0.5, 0.6667, 0.529], ["C", 0.5, 0.1667, 0.529], ["C", 0.6667, 0.5, 0.529], ["C", 0.8333, 0.8333, 0.529], ["C", 0.6667, 1.0, 0.529], ["C", 0.8333, 0.3333, 0.529], ["C", 0.0, 0.6667, 0.529], ["C", 0.0, 0.1667, 0.529], ["Si", 0.1667, 0.5, 0.4877], ["Si", 0.3333, 0.8333, 0.4877], ["Si", 0.1667, 1.0, 0.4877], ["Si", 0.3333, 0.3333, 0.4877], ["Si", 0.5, 0.6667, 0.4877], ["Si", 0.5, 0.1667, 0.4877], ["Si", 0.6667, 0.5, 0.4877], ["Si", 0.8333, 0.8333, 0.4877], ["Si", 0.6667, 1.0, 0.4877], ["Si", 0.8333, 0.3333, 0.4877], ["Si", 0.0, 0.6667, 0.4877], ["Si", 0.0, 0.1667, 0.4877], ["C", 0.1667, 0.6667, 0.4739], ["C", 0.3333, 0.0, 0.4739], ["C", 0.1667, 0.1667, 0.4739], ["C", 0.3333, 0.5, 0.4739], ["C", 0.5, 0.8333, 0.4739], ["C", 0.5, 0.3333, 0.4739], ["C", 0.6667, 0.6667, 0.4739], ["C", 0.8333, 0.0, 0.4739], ["C", 0.6667, 0.1667, 0.4739], ["C", 0.8333, 0.5, 0.4739], ["C", 0.0, 0.8333, 0.4739], ["C", 0.0, 0.3333, 0.4739], ["Si", 0.1667, 0.6667, 0.4328], ["Si", 0.3333, 0.0, 0.4328], ["Si", 0.1667, 0.1667, 0.4328], ["Si", 0.3333, 0.5, 0.4328], ["Si", 0.5, 0.8333, 0.4328], ["Si", 0.5, 0.3333, 0.4328], ["Si", 0.6667, 0.6667, 0.4328], ["Si", 0.8333, 0.0, 0.4328], ["Si", 0.6667, 0.1667, 0.4328], ["Si", 0.8333, 0.5, 0.4328], ["Si", 0.0, 0.8333, 0.4328], ["Si", 0.0, 0.3333, 0.4328], ["C", 1.0, 0.5, 0.4192], ["C", 0.1667, 0.8333, 0.4192], ["C", 0.0, 0.0, 0.4192], ["C", 0.1667, 0.3333, 0.4192], ["C", 0.3333, 0.6667, 0.4192], ["C", 0.3333, 0.1667, 0.4192], ["C", 0.5, 0.5, 0.4192], ["C", 0.6667, 0.8333, 0.4192], ["C", 0.5, 1.0, 0.4192], ["C", 0.6667, 0.3333, 0.4192], ["C", 0.8333, 0.6667, 0.4192], ["C", 0.8333, 0.1667, 0.4192], ["Si", 1.0, 0.5, 0.3779], ["Si", 0.1667, 0.8333, 0.3779], ["Si", 0.0, 0.0, 0.3779], ["Si", 0.1667, 0.3333, 0.3779], ["Si", 0.3333, 0.6667, 0.3779], ["Si", 0.3333, 0.1667, 0.3779], ["Si", 0.5, 0.5, 0.3779], ["Si", 0.6667, 0.8333, 0.3779], ["Si", 0.5, 1.0, 0.3779], ["Si", 0.6667, 0.3333, 0.3779], ["Si", 0.8333, 0.6667, 0.3779], ["Si", 0.8333, 0.1667, 0.3779], ["C", 0.1667, 0.6667, 0.3641], ["C", 0.3333, 0.0, 0.3641], ["C", 0.1667, 0.1667, 0.3641], ["C", 0.3333, 0.5, 0.3641], ["C", 0.5, 0.8333, 0.3641], ["C", 0.5, 0.3333, 0.3641], ["C", 0.6667, 0.6667, 0.3641], ["C", 0.8333, 0.0, 0.3641], ["C", 0.6667, 0.1667, 0.3641], ["C", 0.8333, 0.5, 0.3641], ["C", 0.0, 0.8333, 0.3641], ["C", 0.0, 0.3333, 0.3641], ["H", 0.1667, 0.6667, 0.3408], ["H", 0.3333, 0.0, 0.3408], ["H", 0.1667, 0.1667, 0.3408], ["H", 0.3333, 0.5, 0.3408], ["H", 0.5, 0.8333, 0.3408], ["H", 0.5, 0.3333, 0.3408], ["H", 0.6667, 0.6667, 0.3408], ["H", 0.8333, 0.0, 0.3408], ["H", 0.6667, 0.1667, 0.3408], ["H", 0.8333, 0.5, 0.3408], ["H", 0.0, 0.8333, 0.3408], ["H", 0.0, 0.3333, 0.3408], ["Si", 0.0003, 0.5016, 0.0014], ["Si", 0.1653, 0.8375, 0.9984], ["Si", 0.9979, 0.0053, 0.0012], ["Si", 0.167, 0.3379, 0.0004], ["Si", 0.3303, 0.6676, 0.9987], ["Si", 0.3335, 0.1699, 0.9995], ["Si", 0.5015, 0.503, 0.0006], ["Si", 0.6683, 0.8286, 0.9973], ["Si", 0.5002, 0.0089, 0.9976], ["Si", 0.6701, 0.3409, 0.9987], ["Si", 0.8338, 0.6689, 0.0019], ["Si", 0.8301, 0.1691, 0.0008], ["C", 0.167, 0.6718, 0.0134], ["C", 0.3322, 0.0015, 0.0128], ["C", 0.1676, 0.1705, 0.0136], ["C", 0.3344, 0.5041, 0.0137], ["C", 0.5011, 0.8372, 0.0097], ["C", 0.5006, 0.3356, 0.0135], ["C", 0.6667, 0.6682, 0.0149], ["C", 0.8288, 0.9994, 0.0136], ["C", 0.6648, 0.1712, 0.0134], ["C", 0.8348, 0.5024, 0.014], ["C", 0.0009, 0.838, 0.0133], ["C", 0.999, 0.334, 0.0145], ["Si", 0.1672, 0.6682, 0.0547], ["Si", 0.3333, 0.0, 0.0543], ["Si", 0.1673, 0.1677, 0.0549], ["Si", 0.3336, 0.5009, 0.0548], ["Si", 0.5005, 0.8343, 0.0535], ["Si", 0.5002, 0.3335, 0.0546], ["Si", 0.6664, 0.6673, 0.0553], ["Si", 0.8318, 0.9992, 0.0547], ["Si", 0.6658, 0.1674, 0.0546], ["Si", 0.833, 0.4996, 0.0551], ["Si", 0.0006, 0.8343, 0.0549], ["Si", 0.9997, 0.3332, 0.0552], ["C", 0.1667, 0.5, 0.0685], ["C", 0.3333, 0.8333, 0.0685], ["C", 0.1667, 1.0, 0.0685], ["C", 0.3333, 0.3333, 0.0685], ["C", 0.5, 0.6667, 0.0685], ["C", 0.5, 0.1667, 0.0685], ["C", 0.6667, 0.5, 0.0685], ["C", 0.8333, 0.8333, 0.0685], ["C", 0.6667, 1.0, 0.0685], ["C", 0.8333, 0.3333, 0.0685], ["C", 0.0, 0.6667, 0.0685], ["C", 0.0, 0.1667, 0.0685], ["Si", 0.1667, 0.5, 0.1098], ["Si", 0.3333, 0.8333, 0.1098], ["Si", 0.1667, 1.0, 0.1098], ["Si", 0.3333, 0.3333, 0.1098], ["Si", 0.5, 0.6667, 0.1098], ["Si", 0.5, 0.1667, 0.1098], ["Si", 0.6667, 0.5, 0.1098], ["Si", 0.8333, 0.8333, 0.1098], ["Si", 0.6667, 1.0, 0.1098], ["Si", 0.8333, 0.3333, 0.1098], ["Si", 0.0, 0.6667, 0.1098], ["Si", 0.0, 0.1667, 0.1098], ["C", 0.1667, 0.6667, 0.1235], ["C", 0.3333, 0.0, 0.1235], ["C", 0.1667, 0.1667, 0.1235], ["C", 0.3333, 0.5, 0.1235], ["C", 0.5, 0.8333, 0.1235], ["C", 0.5, 0.3333, 0.1235], ["C", 0.6667, 0.6667, 0.1235], ["C", 0.8333, 0.0, 0.1235], ["C", 0.6667, 0.1667, 0.1235], ["C", 0.8333, 0.5, 0.1235], ["C", 0.0, 0.8333, 0.1235], ["C", 0.0, 0.3333, 0.1235], ["Si", 0.1667, 0.6667, 0.1647], ["Si", 0.3333, 0.0, 0.1647], ["Si", 0.1667, 0.1667, 0.1647], ["Si", 0.3333, 0.5, 0.1647], ["Si", 0.5, 0.8333, 0.1647], ["Si", 0.5, 0.3333, 0.1647], ["Si", 0.6667, 0.6667, 0.1647], ["Si", 0.8333, 0.0, 0.1647], ["Si", 0.6667, 0.1667, 0.1647], ["Si", 0.8333, 0.5, 0.1647], ["Si", 0.0, 0.8333, 0.1647], ["Si", 0.0, 0.3333, 0.1647], ["C", 1.0, 0.5, 0.1783], ["C", 0.1667, 0.8333, 0.1783], ["C", 0.0, 0.0, 0.1783], ["C", 0.1667, 0.3333, 0.1783], ["C", 0.3333, 0.6667, 0.1783], ["C", 0.3333, 0.1667, 0.1783], ["C", 0.5, 0.5, 0.1783], ["C", 0.6667, 0.8333, 0.1783], ["C", 0.5, 1.0, 0.1783], ["C", 0.6667, 0.3333, 0.1783], ["C", 0.8333, 0.6667, 0.1783], ["C", 0.8333, 0.1667, 0.1783], ["Si", 1.0, 0.5, 0.2196], ["Si", 0.1667, 0.8333, 0.2196], ["Si", 0.0, 0.0, 0.2196], ["Si", 0.1667, 0.3333, 0.2196], ["Si", 0.3333, 0.6667, 0.2196], ["Si", 0.3333, 0.1667, 0.2196], ["Si", 0.5, 0.5, 0.2196], ["Si", 0.6667, 0.8333, 0.2196], ["Si", 0.5, 1.0, 0.2196], ["Si", 0.6667, 0.3333, 0.2196], ["Si", 0.8333, 0.6667, 0.2196], ["Si", 0.8333, 0.1667, 0.2196], ["C", 0.1667, 0.6667, 0.2333], ["C", 0.3333, 0.0, 0.2333], ["C", 0.1667, 0.1667, 0.2333], ["C", 0.3333, 0.5, 0.2333], ["C", 0.5, 0.8333, 0.2333], ["C", 0.5, 0.3333, 0.2333], ["C", 0.6667, 0.6667, 0.2333], ["C", 0.8333, 0.0, 0.2333], ["C", 0.6667, 0.1667, 0.2333], ["C", 0.8333, 0.5, 0.2333], ["C", 0.0, 0.8333, 0.2333], ["C", 0.0, 0.3333, 0.2333], ["H", 0.1667, 0.6667, 0.2566], ["H", 0.3333, 0.0, 0.2566], ["H", 0.1667, 0.1667, 0.2566], ["H", 0.3333, 0.5, 0.2566], ["H", 0.5, 0.8333, 0.2566], ["H", 0.5, 0.3333, 0.2566], ["H", 0.6667, 0.6667, 0.2566], ["H", 0.8333, 0.0, 0.2566], ["H", 0.6667, 0.1667, 0.2566], ["H", 0.8333, 0.5, 0.2566], ["H", 0.0, 0.8333, 0.2566], ["H", 0.0, 0.3333, 0.2566], ["N", 0.0278, 0.9996, 0.6339], ["Zr", 0.6352, 0.9183, 0.7526], ["N", 0.7612, 0.6002, 0.8547], ["O", 0.6459, 0.943, 0.8489], ["O", 0.2345, 0.8918, 0.7217], ["O", 0.7285, 0.7878, 0.7552], ["O", 0.903, 0.2934, 0.8465], ["O", 0.6826, 0.3467, 0.6336], ["N", 0.1224, 0.0903, 0.6825], ["O", 0.7366, 0.6095, 0.7919], ["O", 0.6688, 0.034, 0.7119], ["N", 0.7195, 0.9983, 0.9012], ["N", 0.8029, 0.4311, 0.7417], ["Si", 0.497, 0.1854, 0.9487], ["O", 0.4208, 0.8391, 0.7508], ["Zr", 0.8165, 0.0144, 0.9398], ["O", 0.3437, 0.1818, 0.7666], ["O", 0.6494, 0.8218, 0.6321], ["Si", 0.0803, 0.144, 0.7144], ["O", 0.7998, 0.3108, 0.6836], ["N", 0.1685, 0.3523, 0.9628], ["Zr", 0.154, 0.0216, 0.8762], ["O", 0.8782, 0.4977, 0.8151], ["O", 0.4898, 0.9799, 0.6308], ["Si", 0.1046, 0.3582, 0.787], ["Zr", 0.4323, 0.175, 0.818], ["Si", 0.1678, 0.1627, 0.6477], ["O", 0.2172, 0.2805, 0.7302], ["O", 0.8215, 0.672, 0.6304], ["N", 0.6949, 0.5686, 0.9178], ["O", 0.0319, 0.1913, 0.7981], ["Si", 0.4337, 0.2719, 0.8878], ["Si", 0.734, 0.5226, 0.8236], ["O", 0.4803, 0.4474, 0.741], ["Si", 0.8369, 0.7708, 0.7777], ["O", 0.4136, 0.6239, 0.71], ["O", 0.7509, 0.114, 0.7642], ["Zr", 0.2907, 0.7317, 0.7146], ["O", 0.2732, 0.222, 0.9024], ["Si", 0.9909, 0.9237, 0.6685], ["N", 0.3392, 0.1725, 0.9617], ["Zr", 0.8312, 0.2466, 0.7294], ["O", 0.8174, 0.1609, 0.9653], ["Si", 0.126, 0.8457, 0.9279], ["O", 0.1926, 0.0622, 0.8111], ["O", 0.991, 0.7686, 0.6736], ["Zr", 0.8883, 0.1396, 0.8748], ["Si", 0.6985, 0.4082, 0.926], ["N", 0.1153, 0.4999, 0.807], ["Zr", 0.246, 0.7729, 0.8698], ["O", 0.5156, 0.1668, 0.6803], ["Si", 0.0983, 0.8702, 0.8154], ["O", 0.3, 0.6436, 0.9631], ["O", 0.9982, 0.0251, 0.9656], ["Si", 0.3549, 0.8273, 0.6456], ["O", 0.4243, 0.8627, 0.678], ["O", 0.5455, 0.0766, 0.8126], ["O", 0.2588, 0.9173, 0.9039], ["O", 0.1408, 0.6409, 0.6833], ["Si", 0.6783, 0.6457, 0.9499], ["O", 0.0135, 0.498, 0.966], ["O", 0.0327, 0.6829, 0.9152], ["O", 0.8295, 0.8758, 0.68], ["Zr", 0.7182, 0.5532, 0.7358], ["Si", 0.9916, 0.4615, 0.8365], ["N", 0.6318, 0.5502, 0.6943], ["Si", 0.4569, 0.5016, 0.7061], ["O", 0.3491, 0.6837, 0.6318], ["O", 0.1667, 0.6217, 0.7497], ["N", 0.8072, 0.1836, 0.6368], ["O", 0.1225, 0.4941, 0.917], ["O", 0.9947, 0.1658, 0.9127], ["Si", 0.3279, 0.3193, 0.7567], ["N", 0.3753, 0.1516, 0.8596], ["O", 0.5246, 0.5217, 0.9651], ["Zr", 0.627, 0.0742, 0.6716], ["O", 0.0561, 0.9471, 0.9184], ["Si", 0.5954, 0.8571, 0.882], ["O", 0.0362, 0.0121, 0.7374], ["N", 0.3311, 0.1886, 0.6345], ["N", 0.0072, 0.0684, 0.8524], ["O", 0.5521, 0.8408, 0.7951], ["Zr", 0.498, 0.3238, 0.6618], ["Si", 0.1541, 0.4965, 0.9514], ["Zr", 0.1671, 0.1823, 0.9405], ["O", 0.1583, 0.8412, 0.9623], ["N", 0.3546, 0.8089, 0.8304], ["Si", 0.0624, 0.6788, 0.6576], ["O", 0.8373, 0.41, 0.9094], ["Si", 0.0332, 0.0648, 0.8169], ["O", 0.3632, 0.3693, 0.6843], ["Zr", 0.9784, 0.5477, 0.7705], ["O", 0.4944, 0.4358, 0.8768], ["N", 0.9516, 0.8927, 0.8011], ["Zr", 0.1736, 0.9552, 0.7535], ["Zr", 0.6949, 0.6967, 0.6578], ["O", 0.154, 0.2998, 0.6343], ["O", 0.624, 0.723, 0.8824], ["N", 0.0625, 0.5608, 0.8666], ["Si", 0.6512, 0.5863, 0.8816], ["O", 0.9223, 0.7195, 0.7531], ["N", 0.1531, 0.8017, 0.7879], ["Zr", 0.3041, 0.7222, 0.7899], ["O", 0.0011, 0.3564, 0.7605], ["O", 0.4989, 0.0398, 0.9618], ["Si", 0.838, 0.3471, 0.6494], ["O", 0.2753, 0.4004, 0.78], ["O", 0.4283, 0.798, 0.8878], ["Si", 0.0032, 0.5296, 0.9019], ["O", 0.5274, 0.5068, 0.6333], ["N", 0.9759, 0.5135, 0.6372], ["O", 0.5846, 0.3735, 0.8153], ["N", 0.6588, 0.3368, 0.9612], ["N", 0.1932, 0.8146, 0.6355], ["O", 0.9652, 0.1965, 0.7098], ["N", 0.5406, 0.2547, 0.9134], ["Si", 0.5327, 0.9253, 0.8235], ["N", 0.6862, 0.809, 0.9592], ["O", 0.823, 0.6599, 0.9665], ["N", 0.1144, 0.8488, 0.8501]]}, "structure_after_r2scan": {"lattice_angstrom": [[9.228, 5.328, 0.0], [-9.228, 5.328, 0.0], [0.0, 0.0, 45.869]], "sites_fractional": [["Si", 0.9983, 0.5036, 0.5987], ["Si", 0.1697, 0.8302, 0.5981], ["Si", 1.0, 0.994, 0.5975], ["Si", 0.162, 0.3262, 0.5988], ["Si", 0.3342, 0.6639, 0.5962], ["Si", 0.3319, 0.1677, 0.5975], ["Si", 0.5029, 0.4996, 0.5977], ["Si", 0.6629, 0.8324, 0.5969], ["Si", 0.4995, 0.9988, 0.5946], ["Si", 0.6685, 0.3347, 0.5966], ["Si", 0.8304, 0.6665, 0.5956], ["Si", 0.829, 0.1657, 0.6001], ["C", 0.1662, 0.6636, 0.5836], ["C", 0.3319, 0.9998, 0.584], ["C", 0.1642, 0.1639, 0.5831], ["C", 0.3318, 0.4949, 0.5853], ["C", 0.4985, 0.8319, 0.5822], ["C", 0.5012, 0.3327, 0.584], ["C", 0.6643, 0.6668, 0.5828], ["C", 0.8328, 1.0, 0.5853], ["C", 0.6656, 0.1664, 0.5836], ["C", 0.8326, 0.5001, 0.5832], ["C", 0.0016, 0.8294, 0.5837], ["C", 0.9981, 0.3338, 0.5859], ["Si", 0.1658, 0.6655, 0.5426], ["Si", 0.3323, 0.9998, 0.5425], ["Si", 0.166, 0.1662, 0.5425], ["Si", 0.3328, 0.4987, 0.5431], ["Si", 0.4999, 0.8329, 0.5418], ["Si", 0.5004, 0.3332, 0.5426], ["Si", 0.6659, 0.6666, 0.5422], ["Si", 0.8334, 0.0006, 0.5433], ["Si", 0.6667, 0.1667, 0.5424], ["Si", 0.8333, 0.4999, 0.5423], ["Si", 0.0008, 0.8327, 0.5426], ["Si", 0.9997, 0.3333, 0.5436], ["C", 0.1667, 0.5, 0.529], ["C", 0.3333, 0.8333, 0.529], ["C", 0.1667, 1.0, 0.529], ["C", 0.3333, 0.3333, 0.529], ["C", 0.5, 0.6667, 0.529], ["C", 0.5, 0.1667, 0.529], ["C", 0.6667, 0.5, 0.529], ["C", 0.8333, 0.8333, 0.529], ["C", 0.6667, 1.0, 0.529], ["C", 0.8333, 0.3333, 0.529], ["C", 0.0, 0.6667, 0.529], ["C", 0.0, 0.1667, 0.529], ["Si", 0.1667, 0.5, 0.4877], ["Si", 0.3333, 0.8333, 0.4877], ["Si", 0.1667, 1.0, 0.4877], ["Si", 0.3333, 0.3333, 0.4877], ["Si", 0.5, 0.6667, 0.4877], ["Si", 0.5, 0.1667, 0.4877], ["Si", 0.6667, 0.5, 0.4877], ["Si", 0.8333, 0.8333, 0.4877], ["Si", 0.6667, 1.0, 0.4877], ["Si", 0.8333, 0.3333, 0.4877], ["Si", 0.0, 0.6667, 0.4877], ["Si", 0.0, 0.1667, 0.4877], ["C", 0.1667, 0.6667, 0.4739], ["C", 0.3333, 0.0, 0.4739], ["C", 0.1667, 0.1667, 0.4739], ["C", 0.3333, 0.5, 0.4739], ["C", 0.5, 0.8333, 0.4739], ["C", 0.5, 0.3333, 0.4739], ["C", 0.6667, 0.6667, 0.4739], ["C", 0.8333, 0.0, 0.4739], ["C", 0.6667, 0.1667, 0.4739], ["C", 0.8333, 0.5, 0.4739], ["C", 0.0, 0.8333, 0.4739], ["C", 0.0, 0.3333, 0.4739], ["Si", 0.1667, 0.6667, 0.4328], ["Si", 0.3333, 0.0, 0.4328], ["Si", 0.1667, 0.1667, 0.4328], ["Si", 0.3333, 0.5, 0.4328], ["Si", 0.5, 0.8333, 0.4328], ["Si", 0.5, 0.3333, 0.4328], ["Si", 0.6667, 0.6667, 0.4328], ["Si", 0.8333, 0.0, 0.4328], ["Si", 0.6667, 0.1667, 0.4328], ["Si", 0.8333, 0.5, 0.4328], ["Si", 0.0, 0.8333, 0.4328], ["Si", 0.0, 0.3333, 0.4328], ["C", 1.0, 0.5, 0.4192], ["C", 0.1667, 0.8333, 0.4192], ["C", 0.0, 0.0, 0.4192], ["C", 0.1667, 0.3333, 0.4192], ["C", 0.3333, 0.6667, 0.4192], ["C", 0.3333, 0.1667, 0.4192], ["C", 0.5, 0.5, 0.4192], ["C", 0.6667, 0.8333, 0.4192], ["C", 0.5, 1.0, 0.4192], ["C", 0.6667, 0.3333, 0.4192], ["C", 0.8333, 0.6667, 0.4192], ["C", 0.8333, 0.1667, 0.4192], ["Si", 1.0, 0.5, 0.3779], ["Si", 0.1667, 0.8333, 0.3779], ["Si", 0.0, 0.0, 0.3779], ["Si", 0.1667, 0.3333, 0.3779], ["Si", 0.3333, 0.6667, 0.3779], ["Si", 0.3333, 0.1667, 0.3779], ["Si", 0.5, 0.5, 0.3779], ["Si", 0.6667, 0.8333, 0.3779], ["Si", 0.5, 1.0, 0.3779], ["Si", 0.6667, 0.3333, 0.3779], ["Si", 0.8333, 0.6667, 0.3779], ["Si", 0.8333, 0.1667, 0.3779], ["C", 0.1667, 0.6667, 0.3641], ["C", 0.3333, 0.0, 0.3641], ["C", 0.1667, 0.1667, 0.3641], ["C", 0.3333, 0.5, 0.3641], ["C", 0.5, 0.8333, 0.3641], ["C", 0.5, 0.3333, 0.3641], ["C", 0.6667, 0.6667, 0.3641], ["C", 0.8333, 0.0, 0.3641], ["C", 0.6667, 0.1667, 0.3641], ["C", 0.8333, 0.5, 0.3641], ["C", 0.0, 0.8333, 0.3641], ["C", 0.0, 0.3333, 0.3641], ["H", 0.1667, 0.6667, 0.3408], ["H", 0.3333, 0.0, 0.3408], ["H", 0.1667, 0.1667, 0.3408], ["H", 0.3333, 0.5, 0.3408], ["H", 0.5, 0.8333, 0.3408], ["H", 0.5, 0.3333, 0.3408], ["H", 0.6667, 0.6667, 0.3408], ["H", 0.8333, 0.0, 0.3408], ["H", 0.6667, 0.1667, 0.3408], ["H", 0.8333, 0.5, 0.3408], ["H", 0.0, 0.8333, 0.3408], ["H", 0.0, 0.3333, 0.3408], ["Si", 0.0015, 0.4998, 0.0016], ["Si", 0.167, 0.8352, 0.9988], ["Si", 0.9996, 0.0035, 0.0012], ["Si", 0.1679, 0.3358, 0.0008], ["Si", 0.3309, 0.6653, 0.9989], ["Si", 0.3357, 0.1684, 0.9998], ["Si", 0.5028, 0.5016, 0.0009], ["Si", 0.6693, 0.8268, 0.9976], ["Si", 0.5012, 0.0068, 0.9981], ["Si", 0.6713, 0.3388, 0.9993], ["Si", 0.8351, 0.6671, 0.0022], ["Si", 0.8309, 0.1671, 0.0009], ["C", 0.1679, 0.67, 0.0136], ["C", 0.3333, 0.9997, 0.0131], ["C", 0.1689, 0.1687, 0.0137], ["C", 0.3357, 0.5025, 0.0139], ["C", 0.5018, 0.8352, 0.0097], ["C", 0.502, 0.3346, 0.0138], ["C", 0.6679, 0.6667, 0.0151], ["C", 0.8305, 0.9982, 0.0136], ["C", 0.6661, 0.1693, 0.0137], ["C", 0.8364, 0.5011, 0.0141], ["C", 0.0022, 0.8364, 0.0133], ["C", 0.9995, 0.3322, 0.0146], ["Si", 0.1672, 0.6678, 0.0547], ["Si", 0.3334, 0.9996, 0.0544], ["Si", 0.1674, 0.1673, 0.0549], ["Si", 0.3338, 0.5005, 0.0548], ["Si", 0.5005, 0.8338, 0.0535], ["Si", 0.5004, 0.3333, 0.0547], ["Si", 0.6666, 0.667, 0.0554], ["Si", 0.832, 0.9988, 0.0547], ["Si", 0.666, 0.1671, 0.0547], ["Si", 0.8333, 0.4993, 0.0551], ["Si", 0.0008, 0.834, 0.0548], ["Si", 0.9997, 0.3327, 0.0552], ["C", 0.1667, 0.5, 0.0685], ["C", 0.3333, 0.8333, 0.0685], ["C", 0.1667, 1.0, 0.0685], ["C", 0.3333, 0.3333, 0.0685], ["C", 0.5, 0.6667, 0.0685], ["C", 0.5, 0.1667, 0.0685], ["C", 0.6667, 0.5, 0.0685], ["C", 0.8333, 0.8333, 0.0685], ["C", 0.6667, 1.0, 0.0685], ["C", 0.8333, 0.3333, 0.0685], ["C", 0.0, 0.6667, 0.0685], ["C", 0.0, 0.1667, 0.0685], ["Si", 0.1667, 0.5, 0.1098], ["Si", 0.3333, 0.8333, 0.1098], ["Si", 0.1667, 1.0, 0.1098], ["Si", 0.3333, 0.3333, 0.1098], ["Si", 0.5, 0.6667, 0.1098], ["Si", 0.5, 0.1667, 0.1098], ["Si", 0.6667, 0.5, 0.1098], ["Si", 0.8333, 0.8333, 0.1098], ["Si", 0.6667, 1.0, 0.1098], ["Si", 0.8333, 0.3333, 0.1098], ["Si", 0.0, 0.6667, 0.1098], ["Si", 0.0, 0.1667, 0.1098], ["C", 0.1667, 0.6667, 0.1235], ["C", 0.3333, 0.0, 0.1235], ["C", 0.1667, 0.1667, 0.1235], ["C", 0.3333, 0.5, 0.1235], ["C", 0.5, 0.8333, 0.1235], ["C", 0.5, 0.3333, 0.1235], ["C", 0.6667, 0.6667, 0.1235], ["C", 0.8333, 0.0, 0.1235], ["C", 0.6667, 0.1667, 0.1235], ["C", 0.8333, 0.5, 0.1235], ["C", 0.0, 0.8333, 0.1235], ["C", 0.0, 0.3333, 0.1235], ["Si", 0.1667, 0.6667, 0.1647], ["Si", 0.3333, 0.0, 0.1647], ["Si", 0.1667, 0.1667, 0.1647], ["Si", 0.3333, 0.5, 0.1647], ["Si", 0.5, 0.8333, 0.1647], ["Si", 0.5, 0.3333, 0.1647], ["Si", 0.6667, 0.6667, 0.1647], ["Si", 0.8333, 0.0, 0.1647], ["Si", 0.6667, 0.1667, 0.1647], ["Si", 0.8333, 0.5, 0.1647], ["Si", 0.0, 0.8333, 0.1647], ["Si", 0.0, 0.3333, 0.1647], ["C", 1.0, 0.5, 0.1783], ["C", 0.1667, 0.8333, 0.1783], ["C", 0.0, 0.0, 0.1783], ["C", 0.1667, 0.3333, 0.1783], ["C", 0.3333, 0.6667, 0.1783], ["C", 0.3333, 0.1667, 0.1783], ["C", 0.5, 0.5, 0.1783], ["C", 0.6667, 0.8333, 0.1783], ["C", 0.5, 1.0, 0.1783], ["C", 0.6667, 0.3333, 0.1783], ["C", 0.8333, 0.6667, 0.1783], ["C", 0.8333, 0.1667, 0.1783], ["Si", 1.0, 0.5, 0.2196], ["Si", 0.1667, 0.8333, 0.2196], ["Si", 0.0, 0.0, 0.2196], ["Si", 0.1667, 0.3333, 0.2196], ["Si", 0.3333, 0.6667, 0.2196], ["Si", 0.3333, 0.1667, 0.2196], ["Si", 0.5, 0.5, 0.2196], ["Si", 0.6667, 0.8333, 0.2196], ["Si", 0.5, 1.0, 0.2196], ["Si", 0.6667, 0.3333, 0.2196], ["Si", 0.8333, 0.6667, 0.2196], ["Si", 0.8333, 0.1667, 0.2196], ["C", 0.1667, 0.6667, 0.2333], ["C", 0.3333, 0.0, 0.2333], ["C", 0.1667, 0.1667, 0.2333], ["C", 0.3333, 0.5, 0.2333], ["C", 0.5, 0.8333, 0.2333], ["C", 0.5, 0.3333, 0.2333], ["C", 0.6667, 0.6667, 0.2333], ["C", 0.8333, 0.0, 0.2333], ["C", 0.6667, 0.1667, 0.2333], ["C", 0.8333, 0.5, 0.2333], ["C", 0.0, 0.8333, 0.2333], ["C", 0.0, 0.3333, 0.2333], ["H", 0.1667, 0.6667, 0.2566], ["H", 0.3333, 0.0, 0.2566], ["H", 0.1667, 0.1667, 0.2566], ["H", 0.3333, 0.5, 0.2566], ["H", 0.5, 0.8333, 0.2566], ["H", 0.5, 0.3333, 0.2566], ["H", 0.6667, 0.6667, 0.2566], ["H", 0.8333, 0.0, 0.2566], ["H", 0.6667, 0.1667, 0.2566], ["H", 0.8333, 0.5, 0.2566], ["H", 0.0, 0.8333, 0.2566], ["H", 0.0, 0.3333, 0.2566], ["N", 0.0273, 0.9972, 0.6341], ["Zr", 0.6395, 0.9107, 0.7518], ["N", 0.7696, 0.5887, 0.856], ["O", 0.6525, 0.9327, 0.8487], ["O", 0.2405, 0.8866, 0.7223], ["O", 0.7328, 0.7788, 0.7561], ["O", 0.9076, 0.287, 0.8462], ["O", 0.6839, 0.3452, 0.6338], ["N", 0.1206, 0.0861, 0.6826], ["O", 0.743, 0.6043, 0.7933], ["O", 0.6693, 0.0284, 0.7118], ["N", 0.7242, 0.9955, 0.9012], ["N", 0.806, 0.4276, 0.7424], ["Si", 0.4999, 0.1827, 0.9489], ["O", 0.4256, 0.8277, 0.7506], ["Zr", 0.8187, 0.0108, 0.9403], ["O", 0.3453, 0.176, 0.7662], ["O", 0.6488, 0.8238, 0.6325], ["Si", 0.0812, 0.1384, 0.7147], ["O", 0.8028, 0.3078, 0.6839], ["N", 0.1685, 0.3468, 0.9632], ["Zr", 0.1613, 0.0173, 0.8768], ["O", 0.8868, 0.4938, 0.8153], ["O", 0.4889, 0.9787, 0.631], ["Si", 0.1075, 0.3509, 0.7871], ["Zr", 0.4378, 0.1684, 0.8185], ["Si", 0.1663, 0.1599, 0.6479], ["O", 0.2177, 0.2761, 0.7304], ["O", 0.8229, 0.6736, 0.6311], ["N", 0.6991, 0.5642, 0.9186], ["O", 0.0364, 0.1845, 0.7985], ["Si", 0.4393, 0.2701, 0.8879], ["Si", 0.7411, 0.5153, 0.8243], ["O", 0.4838, 0.4431, 0.7409], ["Si", 0.8419, 0.7641, 0.7787], ["O", 0.4196, 0.6206, 0.7097], ["O", 0.7491, 0.1064, 0.7642], ["Zr", 0.2926, 0.7246, 0.7145], ["O", 0.2784, 0.2178, 0.9026], ["Si", 0.9902, 0.9191, 0.6684], ["N", 0.3428, 0.1714, 0.962], ["Zr", 0.8312, 0.2407, 0.7299], ["O", 0.8179, 0.1565, 0.9654], ["Si", 0.1365, 0.8424, 0.9281], ["O", 0.199, 0.0579, 0.8118], ["O", 0.9949, 0.7669, 0.6741], ["Zr", 0.8944, 0.1351, 0.8749], ["Si", 0.703, 0.4048, 0.9268], ["N", 0.1209, 0.4929, 0.8073], ["Zr", 0.2533, 0.765, 0.8707], ["O", 0.5196, 0.1642, 0.6803], ["Si", 0.1081, 0.8663, 0.8159], ["O", 0.3006, 0.6388, 0.9634], ["O", 0.0011, 0.023, 0.9655], ["Si", 0.3547, 0.8258, 0.6458], ["O", 0.4247, 0.8586, 0.678], ["O", 0.5481, 0.0669, 0.8143], ["O", 0.2707, 0.9134, 0.9045], ["O", 0.1402, 0.6371, 0.6837], ["Si", 0.6799, 0.6427, 0.9502], ["O", 0.0159, 0.4945, 0.9661], ["O", 0.0437, 0.6799, 0.9151], ["O", 0.8284, 0.8686, 0.6801], ["Zr", 0.7257, 0.553, 0.7354], ["Si", 0.9983, 0.4552, 0.8364], ["N", 0.6348, 0.546, 0.6941], ["Si", 0.4612, 0.4967, 0.7062], ["O", 0.3485, 0.6821, 0.6319], ["O", 0.1699, 0.6132, 0.7496], ["N", 0.808, 0.1819, 0.6369], ["O", 0.1262, 0.4883, 0.9171], ["O", 0.9991, 0.1596, 0.9125], ["Si", 0.3309, 0.314, 0.7563], ["N", 0.3817, 0.1502, 0.8599], ["O", 0.5261, 0.5201, 0.9654], ["Zr", 0.6293, 0.0696, 0.6714], ["O", 0.0657, 0.9425, 0.9186], ["Si", 0.6038, 0.8515, 0.882], ["O", 0.0385, 0.0066, 0.7378], ["N", 0.3292, 0.1857, 0.6347], ["N", 0.0149, 0.0625, 0.853], ["O", 0.5593, 0.8368, 0.7947], ["Zr", 0.4975, 0.318, 0.6615], ["Si", 0.1558, 0.4916, 0.9517], ["Zr", 0.1725, 0.1806, 0.9409], ["O", 0.1637, 0.8378, 0.9626], ["N", 0.3604, 0.7947, 0.8307], ["Si", 0.0633, 0.676, 0.6577], ["O", 0.8422, 0.4074, 0.9102], ["Si", 0.0391, 0.0587, 0.8173], ["O", 0.3656, 0.3624, 0.6849], ["Zr", 0.9839, 0.5425, 0.7709], ["O", 0.4993, 0.4347, 0.8775], ["N", 0.9583, 0.8856, 0.8021], ["Zr", 0.1764, 0.9487, 0.7537], ["Zr", 0.6894, 0.6927, 0.6574], ["O", 0.1524, 0.2972, 0.6346], ["O", 0.6402, 0.7228, 0.8829], ["N", 0.0679, 0.5542, 0.8667], ["Si", 0.6594, 0.5816, 0.8821], ["O", 0.9299, 0.7151, 0.7543], ["N", 0.1627, 0.798, 0.7883], ["Zr", 0.3111, 0.7148, 0.7898], ["O", 0.0002, 0.3482, 0.7613], ["O", 0.5004, 0.0375, 0.9624], ["Si", 0.8392, 0.3447, 0.6496], ["O", 0.2784, 0.3944, 0.7799], ["O", 0.4356, 0.7866, 0.888], ["Si", 0.0079, 0.5244, 0.9018], ["O", 0.5257, 0.5038, 0.6334], ["N", 0.9763, 0.5116, 0.6373], ["O", 0.594, 0.3649, 0.816], ["N", 0.6609, 0.3333, 0.9618], ["N", 0.1934, 0.8123, 0.6357], ["O", 0.965, 0.1899, 0.7106], ["N", 0.545, 0.2524, 0.9138], ["Si", 0.5378, 0.9152, 0.8236], ["N", 0.6894, 0.807, 0.9595], ["O", 0.8235, 0.6562, 0.9669], ["N", 0.1287, 0.8468, 0.8507]]}, "definitions": "The barrier for holes is the channel's valence edge less the insulator's, and that for electrons is the insulator's conduction edge less the channel's. By our own rule, the glass's valence edge passes over one filled level for every 20 anions, which in oxides usually puts it 0.2 to 0.7 eV under the highest, and with nitrogen can put it further. Its conduction edge passes over up to as many empty levels that are spread over fewer than ten atoms.", "notes_on_the_results": {"known_limit": "Against 12 measured cases on GaN and SiC, ten of this method's conduction edges were within about 0.8 eV, as often high as low. MgO's was about 3 eV too low, and that of an oxide of Al and Ti 1.5 eV too high. So a change in the barrier for electrons between insulators was no better than predicting none. "}, "run_times": ["r²SCAN and HSE06 on the channel's crystal (8 atoms): 8 s on 16 vCPUs (Intel Xeon).", "melt, quench and vibrations of the glass with PET-MAD, 6 runs (115 atoms): 2,678 to 3,221 s each on 4 vCPUs (AMD EPYC).", "r²SCAN relaxation of the glass in the DFT code, 6 runs (115 atoms): 115 to 345 s each on 16 vCPUs (AMD EPYC).", "levels of the glass in the DFT code, once with HSE06 and twice with dielectric-dependent PBE0, 6 runs (115 atoms): 220 to 554 s each on 16 vCPUs (AMD EPYC, Intel Xeon).", "melt and quench of the insulator on the channel with PET-MAD, 10 runs (288 atoms): 676 to 1,697 s each on 16 vCPUs (AMD EPYC, Intel Xeon).", "r²SCAN relaxation of the stack in the DFT code, 10 runs (384 atoms): 185 to 578 s each on 16 vCPUs (AMD EPYC, Intel Xeon)."]}